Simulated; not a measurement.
{"material": "amorphous Hf₈₈Al₁₂ oxynitride with 41% N", "nominal_atomic_percent": {"Al": 4.6, "Hf": 33.72, "N": 25.29, "O": 36.39}, "how_its_cells_were_made": "The learned potential PET-MAD-S 1.6 cooled 6 melts of about 100 atoms (starting temperature 4400 to 4500 K) at 97 to 290 K/ps, with its pressure corrected to DFT's, to 45% of their starting temperature, and then to 300 K in a few ps. VASP, in r²SCAN+rVV10 without spin, then relaxed each glass's atoms and volume at 0 K. Springs kept the hot anions from pairing. So fast a quench leaves more disorder than a real glass has, and the composition may really crystallise or unmix.", "cell": "Number 4 of 6. One cell's values scatter about the glass's.", "atoms_in_the_cell": {"Al": 5, "Hf": 33, "N": 25, "O": 36}, "structure": {"method": "A learned potential's quench, last relaxed in r²SCAN+rVV10 by our DFT code.", "cubic_cell_side_angstrom": 10.832, "positions_angstrom": {"Al": [[7.29, 4.39, 7.71], [7.87, 8.37, 4.49], [6.81, 7.47, 7.22], [0.0, 4.43, 4.62], [4.78, 8.81, 9.43]], "Hf": [[5.71, 6.03, 10.75], [10.63, 4.14, 1.6], [5.71, 2.37, 5.29], [1.81, 2.18, 4.77], [10.1, 7.82, 6.9], [3.29, 0.54, 7.18], [2.85, 0.55, 10.1], [6.16, 0.44, 0.16], [3.29, 3.64, 1.2], [10.77, 0.43, 7.41], [8.0, 8.9, 9.88], [8.13, 6.06, 1.75], [3.48, 7.74, 2.12], [10.75, 7.41, 3.86], [2.01, 5.49, 9.79], [1.76, 5.97, 6.68], [4.52, 5.74, 7.96], [6.91, 3.02, 2.22], [10.52, 3.61, 7.75], [0.3, 8.66, 0.95], [8.42, 10.35, 2.19], [1.71, 8.51, 9.06], [5.35, 2.97, 9.73], [5.37, 9.89, 4.76], [9.28, 6.29, 9.52], [2.18, 9.65, 4.51], [7.24, 0.77, 7.77], [9.18, 1.73, 4.81], [3.51, 4.86, 4.0], [3.8, 0.81, 2.42], [9.07, 1.31, 10.41], [0.45, 1.19, 2.12], [6.14, 6.23, 4.64]], "N": [[8.97, 4.73, 8.27], [2.84, 6.86, 8.33], [4.26, 1.53, 8.91], [3.96, 9.48, 3.23], [3.88, 4.76, 10.14], [6.38, 8.18, 5.6], [7.45, 2.53, 4.16], [3.35, 9.7, 8.77], [10.56, 2.99, 5.81], [7.81, 6.73, 3.67], [8.85, 0.65, 6.49], [1.41, 0.43, 5.93], [7.22, 9.62, 0.74], [7.6, 6.87, 10.63], [3.33, 2.99, 3.19], [8.4, 7.76, 7.98], [5.12, 2.39, 0.95], [7.17, 1.81, 9.62], [0.28, 2.9, 3.27], [1.98, 0.56, 3.36], [1.47, 4.48, 8.05], [6.11, 4.76, 9.03], [7.74, 1.31, 1.4], [1.51, 8.22, 2.76], [6.26, 5.14, 1.6]], "O": [[1.62, 7.31, 10.81], [10.39, 2.39, 0.65], [9.61, 8.32, 2.34], [9.5, 8.55, 5.1], [6.57, 5.73, 6.67], [1.77, 4.57, 4.98], [4.48, 6.82, 3.69], [4.55, 7.8, 0.2], [10.17, 1.97, 8.77], [10.55, 5.97, 5.75], [2.33, 1.7, 0.95], [7.28, 9.85, 3.78], [10.12, 10.63, 0.93], [3.13, 5.56, 2.11], [6.23, 9.95, 9.14], [9.88, 0.4, 3.46], [0.29, 9.33, 7.77], [5.41, 4.29, 4.56], [9.93, 8.28, 10.24], [1.5, 9.88, 10.7], [3.6, 2.19, 5.91], [3.67, 9.78, 5.88], [0.26, 6.82, 8.36], [5.51, 7.48, 8.45], [4.27, 10.61, 0.64], [3.75, 5.62, 6.12], [1.26, 7.93, 5.49], [6.78, 2.8, 7.03], [8.87, 10.61, 9.06], [10.6, 5.53, 3.2], [9.96, 5.76, 0.51], [8.6, 4.07, 1.92], [1.46, 4.24, 0.47], [5.24, 0.96, 3.82], [5.73, 0.46, 6.38], [1.67, 0.94, 8.49]]}}, "density": {"method": "The volume that VASP's r²SCAN+rVV10 gave after the learned potential's quench.", "known_error": "It was 4% from the measured density (root mean square) in 45 oxide glasses and dense films.", "g_per_cm3": 9.08}, "thermal_conductivity": {"method": "Calculated by the harmonic theory of Allen and Feldman, in r²SCAN+rVV10 without spin, by our plane-wave PAW DFT code. That relaxed the cell's atoms again at its volume, to 0.003 eV/Å, and found its force constants by perturbation theory, at 500 eV and Γ. They were interpolated to 4×4×4 wavevectors, with the long-ranged forces of the Born charges. A mode's diffusivity sums its couplings to the others by the heat flux, and we gave that sum's delta function a Gaussian's standard deviation of 1.2 meV, which is four spacings of the lower half of the modes. The modes have Bose–Einstein statistics, and the structure is frozen at every temperature. Anharmonicity, the long free paths of sound waves, any electrons' heat and a film's interfaces are left out.", "known_error": "It usually reads low, and it failed its check on films. For about 55 bulk oxide glasses at room temperature, it gave a median 0.8 of the measured value, and 0.65 to 1.1 for eight in ten. About a quarter of those were measured as diffusivities, which we multiplied by our own heat capacities. For 19 oxide and nitride films the median was 0.8 too, but that range was 0.5 to 1.6, and it predicted the changes between one laboratory's films no better than assuming none. In–Zn and In–Ga–Zn oxides read 0.45 to 0.75, and no oxide of Hf or Zr could be checked. Other temperatures are nearly unchecked, and the cold values can be much lower still, as Si₃N₄'s was at 100 K.", "at_300_k_w_per_m_k": 0.767, "along_x_y_and_z_at_300_k_w_per_m_k": [0.75, 0.74, 0.809], "by_temperature_w_per_m_k": {"100 K": 0.377, "150 K": 0.514, "200 K": 0.623, "250 K": 0.706, "300 K": 0.767, "400 K": 0.845, "500 K": 0.889, "600 K": 0.916}}, "dielectric_response": {"method": "Perturbation theory in r²SCAN+rVV10 by our DFT code, on a shifted 2×2×2 mesh, with the ions' part from the harmonic modes at Γ. One soft mode can dominate that part in a cell.", "known_error": "These weren't themselves checked against measurements. In 356 oxide cells both constants were a median 2% above those of a method in VASP, whose static constant erred by about 25% against measured oxides. That one was 1.6 to 1.8 times too high for five of nine films with much La or Zr, and only 0.4 to 0.6 of the four highest measured constants, those of Nb₂O₅, SrTa₂O₆, LaLuO₃ and a bismuth borate.", "electronic_dielectric_constant": 5.32, "static_dielectric_constant": 18.8, "mean_born_charges_e": {"Al": 2.95, "Hf": 4.74, "N": -3.11, "O": -2.6}}, "notes_on_the_results": {"remarks": ["2 of the 6 melts showed Bragg peaks at first, and ended amorphous only when cooled again, faster."]}, "run_times": ["r²SCAN+rVV10 relaxation, perturbation theory with a field and Allen–Feldman sums in our DFT code (99 atoms): 910 s on 16 vCPUs (AMD EPYC)."]}